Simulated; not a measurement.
{"formula": "Cd3BeTe4", "space_group": "I-42m", "property": "refractive index and optical absorption", "method": {"name": "r²SCAN+rVV10 by independent particles, moved to HSE06's gap, without excitons, local fields, phonons or spin–orbit coupling", "program": "dft", "known_error": "In our tests on 54 crystals with direct gaps over 1.2 eV, it missed the refractive index measured below the gap by 3% on average, while Abbe numbers were about a quarter too high, and absorption near the edge was often only half the measured."}, "notes": ["If p, d or f levels of Te form a band edge, spin–orbit coupling mixes them, which can shrink the spread between polarisations.", "The onsets share the error of HSE06's gap. In our tests on 150 semiconductors to which it gave 1 to 4 eV, HSE06 missed the measured gap by 0.3 eV on average, and was up to about 1 eV too narrow in ionic ones.", "The remaining notes are on the crystal's structure and ground state.", "The gap in r²SCAN+rVV10 is typically 20 to 30% too narrow, by our tests.", "With spin–orbit coupling a gap in r²SCAN+rVV10 is usually too narrow, so it needn't be nearer the real one than the gap without."], "caution": "Some of these results are doubtful; see the notes after them.", "structure": {"cell": {"a": 6.305, "c": 12.497}, "sites": [["Cd", "2a", 0, 0, 0], ["Cd", "4d", 0, 0.5, 0.25], ["Be", "2b", 0, 0, 0.5], ["Te", "8i", 0.2247, 0.2247, 0.3856]], "relaxed_in": "r²SCAN+rVV10", "starting_structure": "a calculated one from the Alexandria database"}, "values": {"refractive_index_at_long_wavelengths": 2.68, "electronic_permittivity": 7.21, "refractive_index_at_589_nm": 3.05, "refractive_index_at_589_nm_by_polarisation": {"across c": 3.08, "along c": 3.01}, "birefringence_at_long_wavelengths": 0.024, "birefringence_at_589_nm": 0.07, "abbe_number": null, "onset_of_direct_absorption_at_1_per_μm_eV": 2.12, "onset_above_band_gap_eV": 0.06, "onset_of_direct_absorption_at_10_per_μm_eV": 3.14, "direct_absorption_at_589_nm_per_μm": 0.78, "efficiency_of_an_ideal_solar_cell_0.5_μm_thick_by_direct_absorption_percent": 19.3}, "ground_state": {"method": "r²SCAN+rVV10", "program": "dft", "energy_above_hull_meV_per_atom": 15, "magnetic_order": "none"}, "notes_on_the_results": {"notes": ["Every transition is moved up by 0.39 eV, which makes the least direct gap 2.07 eV, as in HSE06. That is also its band gap.", "The transition across r²SCAN+rVV10's least direct gap, at Γ, is allowed: its Kane energy 2|p|²/m is 8.3 eV, as a mean over polarisations (12 across c and 0.00 along c). That is summed over the 2 transitions within about 0.03 eV of the lowest. Another strong transition lies only 0.08 eV higher, and isn't counted.", "Some polarisation reaches 1 per μm at 2.10 eV, and at 2.18 eV all of them do, a spread of 0.08 eV. By axis, it is first reached at 2.10 eV across c and 2.18 eV along c.", "Up to 9 eV, the mean ε₂, smoothed, has a peak of 14 at 5.0 eV.", "Light of 589 nm lies above the direct gap, so the index there is the real part of a complex one, which we haven't tested and which can change fast with the wavelength. The mean index rises by 0.2308 from 656 to 486 nm, for an Abbe number of 8.9, which doesn't count, since the crystal absorbs at or near those wavelengths.", "Sunlight (AM1.5G) offers 13.1 mA/cm² above the band gap of 2.07 eV, of which a film 500 nm thick on a mirror, with no reflection at its front, absorbs 11.9. With only the radiative loss of a perfect absorber with that gap, a film's efficiency would be 19.3%.", "Spin–orbit coupling, which is left out, narrows the least direct gap by 0.30 eV, and may move the onsets by as much. The absorption at 589 nm could then be much stronger."]}, "run_times": {"this_property": ["HSE06 single point with band energies (8 atoms, 75 k-points, bands at 2 k-points): 52 s on 16 vCPUs (AMD EPYC).", "r²SCAN+rVV10 single point with independent-particle optics, 2 runs (8 atoms, 75 k-points): 22 s (1 k-point for the optics, 16 empty bands) and 96 s (44 empty bands) on 4 vCPUs (AMD EPYC).", "Together these used 22 vCPU-minutes."]}}